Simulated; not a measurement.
{"what": "One Xe atom of 6.8 eV hits bare Pt(111), at 30° from the normal, as an ion from a plasma would", "aimed_at": "point 15 of an evenly scattered sequence, travelling at 88° from the x axis", "series": "Other records change one of the energy, the projectile, the angle, the aim and the surface.", "method": "Born–Oppenheimer dynamics on r²SCAN forces from plane-wave PAW DFT in VASP, at a cutoff of 400 eV, with the PAW files Pt and Xe_GW, the Γ point, Gaussian smearing of 0.2 eV and no dipole correction. Our script moved the atoms by velocity Verlet, with a varying time step. The slab was relaxed in r²SCAN, to forces of 0.02 eV/Å, and starts at rest, with no thermal or zero-point motion. The Xe arrives as a neutral atom with 6.8 eV far from the surface, and stands for an ion that has been neutralised on its way in. The atoms at the slab's back are on weak springs, with friction and a mass of at least 16 daltons, so that they take up the shock as a deep solid would. Atoms over 5.5 Å to the side of the first contact have a weaker friction, which takes up what would have spread sideways, unless the projectile has touched them or they're off their sites. Spin-polarised states are tried as atoms come loose, but only for H and for those with two or more unpaired electrons when free, and not always for fast ones, which can be taken out from 1 Å beyond a bond's length. If a trial's state is lower, and the atom or group that gains the moment is loose, that gets the difference back as motion, having been pulled back by too high a state. Otherwise the difference is lost. Whatever comes clear of the slab is taken out of the cell, and its energy is corrected for the rest of its way by calculating it and the slab apart. The run ends 60 fs after the last atom had 1 eV or was on its way out, or at a limit of time or steps. It goes on for up to 510 fs after the hardest collision while a halogen, or a projectile heavier than He, is driven in and most of the energy is potential, since it may then rebound. If a bond has changed, an atom other than H is over 2 Å from its place, or the slab has gained or lost an atom, it's then relaxed with its back held, which is a sudden quench.", "surface": "The slab was cut from the bulk crystal, with 5 atomic layers. The lowest 2 are held at the bulk's places. For this impact it was repeated sideways, to 2.33 times the area. The cell is Pt₁₄₀, over 187 Å², and 9.0 Å thick. Here only 28 atoms count as its back, and the rest are free.", "known_errors": "This is one trajectory, and no yield or mean. The first collision changes smoothly with the aim and the energy, but what leaves and what damage stays can change wholly with a shift of a few tenths of an Å, as a real surface's vibrations would bring. The surface is undamaged, where one under a plasma is soon disordered. The electrons stay in their ground state, so an ion's neutralisation energy and any heating of the electrons are left out. The usual cells' sizes and frictions were tested with the learned potential NEP89 and a ZBL repulsion, on 780 impacts of Ar at 25 to 75 eV on 13 surfaces, against cells of about 800 to 1,500 atoms, which for the amorphous ones were wider but no deeper. The projectile's fate was the same in 97%, and the energy that it kept differed by a mean 0.4% of the impact's. Where either cell lost an atom off its top, both lost as many in about 70%. The counts of broken bonds differed by 28% of their mean. In r²SCAN this method passed our check against measured scattering and trapping of noble gases on Pt and W, which doesn't test damage or sputtering. For Xe of 4 to 14 eV on Pt(111), the 89 of 96 trajectories that left at the measured angles lost a mean 47% of their energy, against 53% measured at 800 K (Rettner, Barker and Bethune, Phys. Rev. Lett. 67, 2183 (1991), read off a later replot). Their mean error was 11% of the loss, and 34% of its larger changes, of which 94% had the right sign. That met the mark that we had set beforehand. Of He atoms of 8, 15 and 25 eV on W(100), in a narrower cell of 64 atoms with the c(2×2) reconstruction, 0 of 32, 4 of 32, 9 of 32 weren't reflected, which a thin slab and a short run overstate, against 1%, 6%, 20% measured (van Gorkum and Kornelsen, Radiat. Eff. 52, 25 (1980)). That met the mark that we had set beforehand.", "depths": "Depths count down from the host's top, which is the highest atom of its own elements in the slab at rest, outside any loose molecule, and are negative above that. Bonds are judged by distance.", "first_atoms_near_the_line_of_flight_in_r²SCAN": [{"atom": "Pt", "depth_Å": 0.0, "off_the_line_by_Å": 0.41, "bonded_to": "9 Pt", "its_shortest_bond_Å": 2.77, "Bader_charge_e": -0.05}, {"atom": "Pt", "depth_Å": 2.33, "off_the_line_by_Å": 0.81, "bonded_to": "12 Pt", "its_shortest_bond_Å": 2.77, "Bader_charge_e": 0.04}, {"atom": "Pt", "depth_Å": 2.33, "off_the_line_by_Å": 1.87, "bonded_to": "12 Pt", "its_shortest_bond_Å": 2.77, "Bader_charge_e": 0.04}, {"atom": "Pt", "depth_Å": 4.62, "off_the_line_by_Å": 1.71, "bonded_to": "12 Pt", "its_shortest_bond_Å": 2.77, "Bader_charge_e": 0.02}], "outcome_in_r²SCAN": "The Xe is reflected, and keeps 1.95 eV (28.7% of its energy). Nothing else leaves within 346 fs. No bond is left broken or new.", "the_trajectory_in_r²SCAN": {"fs": 346, "steps": 67, "the_projectile's_greatest_depth_Å": -1.85, "its_closest_approaches_Å": {"Pt": 2.06}, "what_came_clear": [{"what": "Xe", "through": "the top", "clear_after_fs": 286, "kinetic_energy_far_away_eV": 1.95, "degrees_from_the_normal": 27, "turned_by_degrees": 124, "cost_of_the_rest_of_its_way_when_taken_out_eV": 0.04}], "greatest_kinetic_energy_of_one_of_the_slab's_atoms_eV": {"Pt": {"in_the_trajectory": 3.31, "from_a_head-on_collision_of_two_free_atoms": 6.54}}, "where_the_energy_is_at_the_end_eV": {"the_motion_of_all_that_left": 1.95, "the_motion_of_all_that_stayed": 2.29, "potential_energy": 1.69, "taken_up_by_friction": 0.89, "lost_by_the_total's_error": -0.02}, "some_steps": {"columns": ["fs", "the projectile's depth, Å", "its kinetic energy, eV", "its nearest atom, Å", "the slab's kinetic energy, eV", "the potential energy, eV"], "rows": [[1.3, -4.41, 6.85, "Pt 4.46", 0.0, -0.06], [24.0, -3.78, 6.9, "Pt 3.92", 0.0, -0.1], [44.4, -3.21, 6.89, "Pt 3.49", 0.0, -0.09], [65.0, -2.65, 6.61, "Pt 2.88", 0.0, 0.18], [86.5, -2.11, 4.83, "Pt 2.26", 0.08, 1.85], [101.9, -1.87, 1.2, "Pt 2.06", 1.32, 4.33], [129.6, -2.03, 1.42, "Pt 2.62", 3.07, 2.31], [171.6, -2.62, 1.99, "Pt 3.46", 2.44, 2.36], [207.6, -3.18, 2.06, "Pt 3.88", 1.76, 2.95], [243.6, -3.74, 2.03, "Pt 4.30", 1.78, 2.88], [279.6, -4.3, 2.0, "Pt 4.73", 1.87, 2.53], [321.6, null, null, null, 2.14, 2.01]]}}, "the_hardest_collision": {"about": "The step with the greatest force on the projectile, before anything had left. Its potential energy counts from the slab at rest and the projectile far away, and is a single point in each method on r²SCAN's structures. ", "fs": 101.9, "depth_Å": -1.87, "nearest_atom": "Pt", "distance_Å": 2.06, "r²SCAN_force_eV_per_Å": 18.1, "the_projectile's_kinetic_energy_eV": 1.2, "potential_energy_eV": {"r²SCAN": 4.33, "r²SCAN+rVV10": 4.0, "PBEsol": 3.77, "RPBE": 5.18}, "the_methods'_spread": "1.41 eV, which is 21% of the impact's energy"}, "starting_structure": {"about": "36 atoms at and beneath the first contact, relaxed in r²SCAN. All places are in Cartesian Å, with x and y from the aim, and z from the host's top. The line of flight crosses x = y = 0 at z = 2.00.", "cell": [[14.422, 2.776, 0.0], [-9.615, 11.102, 0.0], [0.0, 0.0, 23.0]], "atoms": ["Pt 0.16 -2.07 0.00", "Pt -2.25 -0.68 0.00", "Pt -2.24 2.09 0.00", "Pt 2.56 2.09 0.00", "Pt 2.56 -3.46 0.00", "Pt 0.16 -4.84 0.00", "Pt -4.65 0.71 0.00", "Pt 4.96 0.71 0.00", "Pt 0.16 0.71 0.00", "Pt 2.56 -0.68 0.00", "Pt -2.25 -3.46 0.00", "Pt 0.16 3.48 0.00", "Pt -4.65 -2.07 0.00", "Pt 4.97 -2.07 0.00", "Pt -2.25 4.87 0.00", "Pt -0.64 -0.68 -2.33", "Pt 1.76 0.71 -2.33", "Pt 1.76 -2.07 -2.33", "Pt -0.64 2.10 -2.33", "Pt -0.64 -3.46 -2.33", "Pt -3.05 0.71 -2.33", "Pt -3.04 -2.07 -2.33", "Pt 4.17 -0.68 -2.33", "Pt 1.76 3.48 -2.33", "Pt 1.76 -4.84 -2.33", "Pt 4.17 2.10 -2.33", "Pt -3.05 3.48 -2.33", "Pt 4.17 -3.45 -2.33", "Pt -3.05 -4.84 -2.33", "Pt -5.45 -0.68 -2.33", "Pt 0.96 -0.68 -4.62", "Pt -1.44 0.71 -4.62", "Pt -1.44 -2.07 -4.62", "Pt 0.96 2.10 -4.62", "Pt 0.96 -3.45 -4.62", "Pt 3.36 0.71 -4.62"]}, "run_times": ["r²SCAN relaxation in VASP (140 atoms): 4,048 s on 32 vCPUs (AMD EPYC).", "single points of a free atom or molecule in VASP, in several spin states (r²SCAN) (1 atoms): 139 s on 16 vCPUs (AMD EPYC).", "a leg of a r²SCAN trajectory in VASP, 2 runs (141 atoms): 2,112 to 12,741 s each on 32 vCPUs (Intel Xeon).", "single points in VASP (r²SCAN, r²SCAN+rVV10, PBEsol, RPBE), 2 runs (140 to 141 atoms): 948 to 1,139 s each on 32 vCPUs (AMD EPYC, Intel Xeon).", "single points of a free atom or molecule in VASP, in several spin states (r²SCAN, r²SCAN+rVV10, PBEsol, RPBE) (1 atoms): 111 s on 16 vCPUs (AMD EPYC).", "r²SCAN single point in VASP, with Bader's charges by critic2 (140 atoms): 1,088 s on 32 vCPUs (Intel Xeon)."]}